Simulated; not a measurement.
{"formula": "Zr3S4", "space_group": "Cmmm", "property": "orbital make-up of the electronic states", "method": {"name": "r²SCAN, with Löwdin's projections of the states", "program": "our DFT code", "known_error": "In our tests on 61 crystals, our DFT code and VASP agreed within 0.05 eV on a centre and 1 point on a share nine times in ten, but another choice of orbitals often changes a share by 10 to 60% of itself, and typically moves a centre by 0.1 eV, or by 0.3 for an early metal's d and 0.7 for a metal's p."}, "notes": ["Our DFT code projects the states on free atoms' orbitals, made orthogonal by Löwdin's method, and our own script averages over energy, so counts and shares are approximate.", "A shell's centre is the mean energy of the middle 80% of its filled states, over all its element's atoms, and its marks are the means around their 10% and 90% points. Its count includes its share of the bonds, so a formally empty shell has one too.", "Energies are from the Fermi level, and states are counted down to −17 eV. A shell may have gaps between its marks, so its centre is a mean and needn't be a level. Weight in a distant band can pull a mark far out, and the centre too.", "Densities of states are of both spins, and are converged to about 5%, except beside narrow peaks and in dips. Those at the Fermi level are averaged over about 0.1 eV, so beside a steep edge they take in its tail.", "The rest of the states lies in shells that aren't named, such as most elements' outer s, or in no orbital, as between the atoms. Most metals' empty p shells aren't projected on, so their neighbours' counts and shares take in part of that weight."], "values": {"filled_shells": {"Zr 4d": {"electrons_per_atom": 3.0, "centre_eV": null, "lower_mark_eV": null, "upper_mark_eV": -0.4}, "S 3p": {"electrons_per_atom": 4.6, "centre_eV": -5.06, "lower_mark_eV": -6.6, "upper_mark_eV": -3.4}}, "states_at_the_fermi_level_per_eV_per_atom": 0.48, "mean_states_per_eV_per_atom_in_ranges_from_the_fermi_level": {"−1.5 to 0 eV": 0.32, "−0.3 to 0 eV": 0.46, "0 to 0.3 eV": 0.49, "0 to 1.5 eV": 0.7}, "shares_at_the_fermi_level_percent": {"Zr 4d": 83, "S 3p": 11, "the rest": 6}, "states_at_the_fermi_level_per_eV_per_atom_of_its_element": {"Zr 4d": 0.92, "S 3p": 0.096}}, "structure": {"cell": {"a": 7.351, "b": 10.202, "c": 3.675}, "sites": [["Zr", "2a", 0, 0, 0], ["Zr", "4f", 0.25, 0.25, 0.5], ["S", "4h", 0.2528, 0, 0.5], ["S", "4i", 0, 0.26, 0]], "relaxed_in": "r²SCAN", "starting_structure": "a calculated one from the Materials Project"}, "ground_state": {"method": "r²SCAN", "program": "our DFT code", "energy_above_hull_meV_per_atom": 54, "magnetic_order": "none"}, "notes_on_the_results": {"notes": ["Part of Zr 4d lies far down, among the s bands, which pull its lower mark down to −10.2 eV, and can pull its centre too, which comes out at −3.91 eV, so neither is given as a value.", "Within 1.5 eV of the Fermi level the density of states, per eV and atom and averaged over about 0.1 eV, is highest (1.04) at +1.25 eV. Within 1.5 eV of the Fermi level it is lowest (0.16) at the lower end of that range.", "The remaining notes are on the crystal's structure and ground state.", "Another structure of this formula, one from the Materials Project in space group P-1, lies 19 meV per atom below the crystal."]}, "run_times": {"this_property": ["Our DFT code, r²SCAN single point with density of states (7 atoms, 360 k-points, 2,178-point k-mesh for the density of states): 11 s on 16 vCPUs (AMD EPYC)."]}}